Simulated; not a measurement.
{"formula": "AgInGeSe4", "space_group": "I-4", "property": "refractive index and optical absorption", "method": {"name": "r²SCAN+rVV10 by independent particles, moved to HSE06's gap, without excitons, local fields, phonons or spin–orbit coupling", "program": "dft", "known_error": "In our tests on 54 crystals with direct gaps over 1.2 eV, it missed the refractive index measured below the gap by 3% on average, while Abbe numbers were about a quarter too high, and absorption near the edge was often only half the measured."}, "notes": ["The onsets share the error of HSE06's gap. In our tests on 80 compounds of Cu or Ag, HSE06 missed the measured gap by 0.35 eV on average, and was usually too narrow.", "The remaining notes are on the crystal's structure and ground state.", "r²SCAN+rVV10 puts Cu's and Ag's filled d levels too high, so such a compound's gap is typically 0.6 to 1.1 eV too narrow, and can close."], "caution": "Some of these results are doubtful; see the notes after them.", "values": {"refractive_index_at_long_wavelengths": 2.77, "electronic_permittivity": 7.68, "refractive_index_at_589_nm": 3.19, "refractive_index_at_589_nm_by_polarisation": {"across c": 3.21, "along c": 3.16}, "birefringence_at_long_wavelengths": 0.04, "birefringence_at_589_nm": 0.049, "abbe_number": null, "onset_of_direct_absorption_at_1_per_μm_eV": 1.92, "onset_above_band_gap_eV": 0.04, "onset_of_direct_absorption_at_10_per_μm_eV": 2.74, "direct_absorption_at_589_nm_per_μm": 3.3, "efficiency_of_an_ideal_solar_cell_0.5_μm_thick_by_direct_absorption_percent": 23.8}, "structure": {"cell": {"a": 5.772, "c": 10.904}, "sites": [["Ag", "2a", 0, 0, 0], ["In", "2c", 0, 0.5, 0.25], ["Ge", "2b", 0, 0, 0.5], ["Se", "8g", 0.2012, 0.2572, 0.6324]], "relaxed_in": "r²SCAN+rVV10", "starting_structure": "a calculated one from the Materials Project"}, "ground_state": {"method": "r²SCAN+rVV10", "program": "dft", "energy_above_hull_meV_per_atom": 0, "magnetic_order": "none"}, "notes_on_the_results": {"notes": ["Every transition is moved up by 0.52 eV, which makes the least direct gap 1.88 eV, as in HSE06. That is also its band gap.", "The transition across r²SCAN+rVV10's least direct gap, at Γ, is allowed: its Kane energy 2|p|²/m is 8.44 eV, as a mean over polarisations (8.9 across c and 7.5 along c). That is summed over the 3 transitions within about 0.03 eV of the lowest.", "The polarisations' onsets lie close together: their spread, from where one reaches 1 per μm to where all do, is 0.02 eV.", "Up to 9 eV, the mean ε₂, smoothed, has peaks of 8.6 at 3.1 eV, 9.5 at 4.8 eV and 9.8 at 5.8 eV.", "Light of 589 nm lies above the direct gap, so the index there is the real part of a complex one, which we haven't tested and which can change fast with the wavelength. The mean index rises by 0.2265 from 656 to 486 nm, for an Abbe number of 9.7, which doesn't count, since the crystal absorbs at or near those wavelengths.", "Sunlight (AM1.5G) offers 17.5 mA/cm² above the band gap of 1.88 eV, of which a film 500 nm thick on a mirror, with no reflection at its front, absorbs 16.4. With only the radiative loss of a perfect absorber with that gap, a film's efficiency would be 23.8%.", "Spin–orbit coupling, which is left out, narrows the band gap by 0.08 eV, and may move the onsets by as much."]}, "run_times": {"this_property": ["HSE06 single point with band energies (7 atoms, 75 k-points, bands at 5 k-points): 32 s on 16 vCPUs (AMD EPYC).", "r²SCAN+rVV10 single point with independent-particle optics, 2 runs (7 atoms, 5×5×5 k-mesh): 27 s (1 k-point for the optics, 12 empty bands) and 5.7 min (34 empty bands) on 4 vCPUs (AMD EPYC).", "Together these used 33 vCPU-minutes."]}}